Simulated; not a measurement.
{"formula": "NaAlNb(PO4)3", "space_group": "R3c", "property": "band gap", "method": {"name": "HSE06, without phonons or spin–orbit coupling, but for the values that name the coupling", "program": "dft"}, "structure": {"cell": {"a": 8.508, "c": 21.783}, "sites": [["Na", "6a", 0, 0, -0.0015], ["Al", "6a", 0, 0, 0.1385], ["Nb", "6a", 0, 0, 0.3514], ["P", "18b", 0.0154, 0.2933, 0.2414], ["O", "18b", 0.0213, 0.1962, 0.9054], ["O", "18b", 0.0292, 0.1982, 0.1853], ["O", "18b", 0.1553, 0.4722, 0.967], ["O", "18b", 0.1795, 0.4788, 0.2491]], "relaxed_in": "r²SCAN", "starting_structure": "a calculated one from the Materials Project"}, "values": {"band_gap_eV": 4.32, "gap_type": "direct", "valence_top_at": "Γ", "conduction_bottom_at": "Γ", "least_direct_gap_eV": 4.32, "band_gap_with_spin_orbit_eV": 4.3}, "ground_state": {"method": "r²SCAN", "program": "dft", "energy_above_hull_meV_per_atom": 0, "band_gap_eV": 3.21, "magnetic_order": "none"}, "notes_on_the_results": {"notes": ["The gap with spin–orbit coupling is HSE06's, less the 0.02 eV that the coupling takes from the gap in r²SCAN on this structure."], "on_the_method": {"known_error": "In our tests on 35 oxides of early transition metals to which it gave over 4 eV, HSE06's gap was always wider than the measured one, mostly an edge of absorption, by 1.0 eV on average."}}, "run_times": {"this_property": ["HSE06 single point with band energies (36 atoms, 16 k-points, bands at 2 k-points): 39 s on 16 vCPUs (Intel Xeon).", "r²SCAN+SOC single point with band energies (36 atoms, 3×3×3 k-mesh, with a search for the band edges over many further k-points): 72 s on 16 vCPUs (Intel Xeon).", "Together these used 30 vCPU-minutes.", "Of these, the runs added for a study of the band edges with spin–orbit coupling (methods run: r²SCAN+SOC) used 19 vCPU-minutes.", "A calculation may also rest on runs that weren't added for it."]}}